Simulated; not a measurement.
{"film": "amorphous In–Ga–Zn oxide (In:Ga:Zn = 1:4:1)", "defect": "an oxygen vacancy", "method": "Plane-wave PAW DFT in VASP 6.6.1, with the potentials In_d, Ga_d_GW, Zn, O and H, at 450 eV, in a periodic amorphous cell of about 72 metal atoms, made self-consistent at the one k-point (¼, ¼, ¼). Each run begins with a rough one in PBEsol, which in a charged cell gives a BRMIX warning, as it starts from neutral atoms. Every run is a single point at a structure that r²SCAN relaxed in our DFT code, in a cell that a learned potential had quenched. A defect's structure is a minimum from a search about one site. It needn't be the lowest there, nor its charge the stable one. The cell has one defect for about 100 O, and a uniform background cancels any charge. Its O are matched to the perfect film's by the least movement, which also names any vacant site, and a distance from the defect is from the nearest of that site and its H. The O K edge is the absorption of X-rays by one O's 1s electron, in the dipole approximation, as the mean of three polarisations. The cell is made self-consistent, without spin, with a whole 1s electron or half of one taken from that O and from the cell, in the meta-GGA r²SCAN or LAK. With that density held, the empty levels are found at four special k-points. A line's energy is its level, plus the cost in total energy of the whole hole in the same functional, plus one constant for each method, which puts crystalline ZnO's highest peak at 537.6 eV, the median of seven published spectra, which span 1.1 eV. Lines are Gaussians, 1 eV wide at half height, and there are no vibrations or excitations of a second electron. Everything is for 528 to 548 eV. The edge is where the cross-section first reaches 0.25 Mb, the mean energy is weighted by it, and a peak is a maximum that stands out by 3% of the highest. An initial-state shift is the depth of r²SCAN's 1s level with no hole, less the mean in the perfect cell. For that, the levels of the half of the atoms that lie furthest from the defect are aligned with the perfect cell's. The O is the hydroxyl's, or at a vacancy the one within 4 Å whose level the vacancy changes most, up or down. It's compared with the O at the same site of the perfect film. A film's spectrum would be the mean over all its O. In, Ga and Zn count as bonded to O within 2.65, 2.35 and 2.5 Å, and to H within 2.45, 2.2 and 2.25, and H to O within 1.3.", "film's_making": "The film is modelled by 8 cubic, periodic and stoichiometric cells of 174 atoms, with no surface and no hydrogen of their own. A learned potential cooled each from a melt, at 10 K/ps from 1,900 to 700 K, at no pressure. r²SCAN relaxed the cells to zero pressure, though a cube keeps a shear stress of about 1 GPa, and aged them: it put a vacancy (neutral, and +2) or a proton at each O, or a hydride beside each metal atom, relaxed, undid that and relaxed again, and kept any form that was over 0.04 eV lower with no O–O or metal–metal bond. A wider search can still find lower ones. A sputtered or ALD film isn't made so, and its structure may differ.", "known_errors": "At three sites in r²SCAN with a whole hole, a 3×3×3 mesh in place of the four k-points changed the cross-section by 1% on average, and moved the edge and peaks by at most 0.1 eV, though a faint peak can come or go. No larger cell was tried, and no second code has repeated a spectrum.", "lab_check": "Six measured peaks of crystalline β-Ga₂O₃, In₂O₃ and Mg(OH)₂ were compared with our nearest ones. On the scale that we had fixed beforehand, from the highest peaks of ZnO and MgO, r²SCAN's with a whole hole were 1.0 eV off on average, or 30% of the peaks' spacing, which misses our bar of 15%. That matched different peaks of MgO, so after seeing the spectra we set the scale here on ZnO alone. On it the miss is 0.5 eV (15%) with a whole hole in either functional, which is no fresh test. Half a hole does as well on the oxides, but gives no separate first peak in the hydroxide. The heights weren't checked, and we found no measured spectrum of a film like these or of a defect.", "series": "O K edges: oxygen vacancies in amorphous In–Ga–Zn oxide (In:Ga:Zn = 1:4:1)", "cell": {"name": "cell 3, site 72", "atoms_with_no_defect": "In12 Ga48 Zn12 O102", "side_Å": 12.95, "film's_density_g/cm³": 5.53}, "charge": "0", "metals_about_the_vacant_site_in_the_perfect_film": "Ga3", "atoms_within_4_Å_of_the_defect_or_described_below,_by_their_numbers_in_this_cell,_xyz_in_Å": "the vacant site: 0.00 0.00 0.00; Ga 13: -0.14 1.19 0.34; Ga 47: 1.43 -0.61 0.74; O 154: -2.00 1.06 -0.27; O 132: 1.26 2.45 -0.10; O 113: -0.20 1.87 2.11; O 142: -1.41 -0.96 -2.27; O 111: 0.87 -1.68 2.26; Ga 58: -2.74 -0.39 -1.18; O 120: 2.95 0.17 -0.68; O 137: 2.14 -2.24 -0.05; Zn 71: 2.12 0.27 -2.31; O 86: 2.65 0.40 1.85; O 151: 0.78 1.32 -3.05; Ga 19: -0.64 0.28 -3.45; O 100: -2.23 -0.28 2.74; Zn 60: 1.69 1.93 2.71; O 140: -3.51 -1.44 0.07; Ga 54: -1.23 1.17 3.42; O 147: 1.86 -1.55 -3.03; Ga 12: 1.86 -2.91 -1.79; In 7: 3.42 1.99 0.28", "O": "atom 154", "is": "the most changed O within 4 Å", "neighbours_(and_how_many_O_each_metal_has)": "Ga at 1.86 Å (4 O), Ga at 1.96 Å (3 O), In at 2.14 Å (6 O)", "from_the_defect_Å": 2.28, "in_the_perfect_film": "Ga at 1.86 Å (4 O), Ga at 1.97 Å (5 O), In at 2.06 Å (5 O)", "moved_from_there_Å": 0.25, "initial-state_shift_in_r²SCAN_eV": 0.41, "of_which_the_change_from_the_perfect_film_eV": 0.29, "absorption_in_the_perfect_film": {"cross-section_in_Mb_at_every_0.5_eV_from_528_eV": {"r²SCAN, whole hole": "0.00 0.00 0.00 0.00 0.00 0.00 0.01 0.06 0.16 0.36 0.63 0.82 0.82 0.83 0.85 0.95 1.15 1.06 0.85 0.77 0.72 0.70 0.59 0.48 0.43 0.42 0.42 0.41 0.41 0.42 0.43 0.40 0.41 0.41 0.41 0.42 0.42 0.39 0.40 0.42 0.41", "r²SCAN, half a hole": "0.00 0.00 0.00 0.00 0.00 0.01 0.03 0.09 0.20 0.35 0.55 0.69 0.74 0.77 0.80 0.91 1.13 1.19 1.12 1.02 1.00 0.94 0.79 0.65 0.59 0.55 0.52 0.51 0.52 0.52 0.50 0.51 0.50 0.47 0.49 0.49 0.47 0.45 0.46 0.46 0.45", "LAK, whole hole": "0.00 0.00 0.00 0.00 0.00 0.00 0.02 0.07 0.18 0.38 0.64 0.78 0.76 0.80 0.88 1.05 1.16 0.96 0.78 0.70 0.68 0.66 0.56 0.46 0.42 0.40 0.39 0.38 0.38 0.40 0.42 0.39 0.41 0.43 0.41 0.42 0.40 0.38 0.39 0.42 0.41"}, "peaks_in_eV_(and_Mb)": {"r²SCAN, whole hole": "536.1 (1.17)", "r²SCAN, half a hole": "536.4 (1.20)", "LAK, whole hole": "535.9 (1.16), 544.4 (0.43)"}, "edge_eV": {"r²SCAN, whole hole": 532.26, "r²SCAN, half a hole": 532.19, "LAK, whole hole": 532.21}, "mean_energy_eV": {"r²SCAN, whole hole": 538.81, "r²SCAN, half a hole": 539.12, "LAK, whole hole": 538.8}}, "absorption_with_the_defect": {"cross-section_in_Mb_at_every_0.5_eV_from_528_eV": {"r²SCAN, whole hole": "0.00 0.00 0.00 0.00 0.00 0.00 0.02 0.08 0.15 0.30 0.68 1.16 1.36 1.24 1.03 0.86 0.76 0.62 0.56 0.59 0.69 0.75 0.68 0.53 0.42 0.37 0.36 0.35 0.31 0.31 0.36 0.39 0.39 0.38 0.41 0.45 0.46 0.42 0.39 0.37 0.36", "r²SCAN, half a hole": "0.00 0.00 0.00 0.00 0.00 0.01 0.04 0.10 0.19 0.31 0.52 0.94 1.28 1.27 1.12 1.11 1.05 0.85 0.70 0.72 0.87 1.00 0.90 0.68 0.54 0.49 0.46 0.41 0.40 0.42 0.45 0.45 0.43 0.45 0.49 0.52 0.50 0.46 0.43 0.40 0.40", "LAK, whole hole": "0.00 0.00 0.00 0.00 0.00 0.00 0.03 0.09 0.16 0.33 0.73 1.17 1.31 1.21 1.01 0.83 0.71 0.57 0.53 0.57 0.66 0.72 0.66 0.50 0.40 0.36 0.35 0.34 0.31 0.30 0.34 0.38 0.38 0.38 0.40 0.44 0.44 0.41 0.39 0.38 0.37"}, "peaks_in_eV_(and_Mb)": {"r²SCAN, whole hole": "534.0 (1.36), 538.5 (0.75), 545.8 (0.46)", "r²SCAN, half a hole": "534.2 (1.31), 538.5 (1.00), 545.5 (0.52)", "LAK, whole hole": "533.9 (1.31), 538.5 (0.72), 545.7 (0.45)"}, "edge_eV": {"r²SCAN, whole hole": 532.39, "r²SCAN, half a hole": 532.27, "LAK, whole hole": 532.33}, "mean_energy_eV": {"r²SCAN, whole hole": 538.53, "r²SCAN, half a hole": 538.73, "LAK, whole hole": 538.5}}, "change_from_the_perfect_film_eV": {"edge": {"r²SCAN, whole hole": 0.13, "r²SCAN, half a hole": 0.08, "LAK, whole hole": 0.12}, "mean energy": {"r²SCAN, whole hole": -0.28, "r²SCAN, half a hole": -0.38, "LAK, whole hole": -0.3}}, "run_times": ["r²SCAN ground state, with core levels and field gradients, in VASP, 2 runs (173 to 174 atoms): 746 to 761 s each on 16 vCPUs (AMD EPYC).", "r²SCAN single point with a core hole, and its absorption at that density, in VASP, 2 runs (173 to 174 atoms): 2,164 to 2,231 s each on 16 vCPUs (AMD EPYC, Intel Xeon).", "r²SCAN single point with half a core hole, and its absorption at that density, in VASP, 2 runs (173 to 174 atoms): 2,292 to 3,016 s each on 16 vCPUs (AMD EPYC).", "LAK single point with a core hole, and its absorption at that density, in VASP, 2 runs (173 to 174 atoms): 3,051 to 3,478 s each on 16 vCPUs (AMD EPYC).", "LAK ground state, with core levels and field gradients, in VASP, 2 runs (173 to 174 atoms): 693 to 938 s each on 16 vCPUs (AMD EPYC, Intel Xeon)."]}